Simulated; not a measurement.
{"formula": "Li2CrHf2S6", "space_group": "C2/m", "property": "refractive index and optical absorption", "method": {"name": "r²SCAN by independent particles, moved to HSE06's gap, without excitons, local fields, phonons or spin–orbit coupling", "program": "dft", "known_error": "We have no test on magnets, and in our tests on 54 other crystals with direct gaps over 1.2 eV, it missed the refractive index measured below the gap by 3% on average."}, "notes": ["HSE06 can open a false gap in a magnetic chalcogenide, pnictide or intermetallic compound of V, Cr, Fe, Co or Ni that is really a metal, or make a real gap far too wide: in one of our tests three times the measured one.", "The onsets share the error of HSE06's gap. In our tests on 44 magnetic insulators of 3d metals, HSE06 missed the measured gap, mostly an edge of absorption, by 0.7 eV on average, and was usually too wide.", "The remaining notes are on the crystal's structure and ground state.", "r²SCAN can choose the wrong magnetic order, or give one to a crystal that really has none.", "r²SCAN puts the magnetic metals Cr, Fe and Co too low in energy beside many of their compounds, so this crystal's energy above the hull may be too high."], "caution": "Some of these results are doubtful; see the notes after them.", "values": {"refractive_index_at_long_wavelengths": 2.71, "electronic_permittivity": 7.33, "refractive_index_at_589_nm": 2.48, "refractive_index_at_589_nm_by_polarisation": {"along a": 2.48, "perpendicular to the ab plane": 2.4, "along b": 2.74}, "birefringence_at_long_wavelengths": 0.565, "birefringence_at_589_nm": 0.34, "abbe_number": null, "onset_of_direct_absorption_at_1_per_μm_eV": 1.4, "onset_above_band_gap_eV": 0.2, "onset_of_direct_absorption_at_10_per_μm_eV": 1.57, "direct_absorption_at_589_nm_per_μm": 11, "efficiency_of_an_ideal_solar_cell_0.5_μm_thick_by_direct_absorption_percent": 26.3}, "structure": {"cell": {"a": 6.255, "b": 10.974, "c": 6.462, "beta": 108.04}, "sites": [["Li", "4g", 0, 0.1663, 0], ["Cr", "2c", 0, 0, 0.5], ["Hf", "4h", 0, 0.3312, 0.5], ["S", "4i", 0.2488, 0, 0.273], ["S", "8j", 0.2491, 0.1704, 0.7392]], "relaxed_in": "r²SCAN", "starting_structure": "a calculated one from the Alexandria database"}, "ground_state": {"method": "r²SCAN", "program": "dft", "energy_above_hull_meV_per_atom": 14, "magnetic_order": "antiferromagnetic"}, "notes_on_the_results": {"notes": ["Every transition is moved up by 0.96 eV, which makes the least direct gap 1.20 eV, as in HSE06. That is also its band gap.", "The transition across r²SCAN's least direct gap is forbidden or nearly so: its Kane energy 2|p|²/m is under 0.01 eV. The first transition at that point whose mean Kane energy is 1 eV or more lies 2.35 eV higher.", "The polarisations' onsets lie close together: their spread, from where one reaches 1 per μm to where all do, is 0.06 eV.", "Up to 8 eV, the mean ε₂, smoothed by 0.1 eV, has peaks of 3.6 at 1.6 eV and 9.9 at 4.5 eV.", "Light of 589 nm lies above the direct gap, so the index there is the real part of a complex one, which we haven't tested and which can change fast with the wavelength. The mean index doesn't rise from 656 nm to 486, where it is 2.67 and 2.64, so it has no Abbe number.", "Sunlight (AM1.5G) offers 40.1 mA/cm² above the band gap of 1.20 eV, of which a film 500 nm thick on a mirror, with no reflection at its front, absorbs 31.8. With only the radiative loss of a perfect absorber with that gap, a film's efficiency would be 26.3%. That is as uncertain as the absorption near the edge.", "The shift exceeds the gap that it corrects, so the strength of the absorption near the edge is uncertain. Where that absorption is strong, the index is uncertain too, even at long wavelengths. In a magnet one shift for all transitions is crude, and those within an ion's own shell, which colour many such crystals, are missing.", "The remaining notes are on the crystal's structure and ground state.", "Calculated moments can open a gap as narrow as this crystal's in one that is really a metal, as r²SCAN's do in TaSe₂, though a real gap may also be wider."]}, "run_times": {"this_property": ["HSE06 single point with band energies (22 atoms, 24 k-points, bands at 5 k-points, spin-polarised): 2.4 min on 16 vCPUs (Intel Xeon).", "r²SCAN single point with independent-particle optics (22 atoms, 256 k-points, 220 bands, k·p interpolation between the k-points, spin-polarised): 5.2 min on 16 vCPUs (Intel Xeon).", "r²SCAN single point with independent-particle optics (22 atoms, 256 k-points, 1 k-point for the optics, 57 empty bands, spin-polarised): 1.9 min on 16 vCPUs (Intel Xeon).", "Together these used 2.5 vCPU-hours."]}}